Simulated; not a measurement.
{"formula": "KMnF3", "space_group": "Pnma", "property": "altermagnetism and spin splitting", "method": {"name": "r²SCAN+U (U = 1.7 eV on Mn)", "program": "dft", "known_error": "Its classing of a given order agreed with a second analysis for all 137 antiferromagnets in our tests, and r²SCAN overstated the largest splitting by 40% in the one metal that we set against photoemission (Yang et al., arXiv:2405.12575)."}, "notes": ["In the calculated order, spins are opposed in all of the Mn–Mn pairs at 4.18 Å and in none at 5.91 Å. The real crystal's pattern can be another.", "The splittings leave out spin–orbit coupling, and are between each band and the same band of the other spin at its k-point. A mean splitting is over a mesh of 251 k-points that is skewed to keep off the planes where symmetry allows no splitting. Bands are paired in order of energy, which understates a splitting where they cross.", "The remaining notes are on the crystal's structure and ground state.", "In our tests on five chlorides and bromides, the gap in r²SCAN with a U was up to 1.5 eV too narrow. We have tested no fluoride, whose gap may be several eV too narrow.", "r²SCAN+U can choose the wrong magnetic order, or give one to a crystal that really has none."], "structure": {"cell": {"a": 5.898, "b": 8.363, "c": 5.916}, "sites": [["K", "4c", 0.0125, 0.25, 0.4984], ["Mn", "4a", 0, 0, 0], ["F", "4c", 0.4958, 0.25, 0.5393], ["F", "8d", 0.2271, 0.5201, 0.7272]], "relaxed_in": "r²SCAN+U (U = 1.7 eV on Mn)", "starting_structure": "a calculated one from the Materials Project"}, "values": {"is_altermagnet": true, "largest_spin_moment_within_a_sphere_μB": 4.24, "wave_type": "d", "mean_splitting_in_the_top_1_eV_of_filled_states_eV": 0.001, "mean_splitting_in_the_bottom_1_eV_of_empty_states_eV": 0.002, "largest_splitting_in_those_filled_states_eV": 0.004, "is_clearly_below_other_sorts_of_order": true, "best_other_order_less_best_altermagnet_meV_per_magnetic_atom": 4.7}, "measured": ["Measured: ordered moment 4.8 μB (for Mn, give or take 0.2, at 10 K, by neutron diffraction, on a powder).", "Measured: ordered moment 4.8 μB (for Mn, 10 K, neutron powder diffraction)."], "ground_state": {"method": "r²SCAN+U", "program": "dft", "energy_above_hull_meV_per_atom": 0, "magnetic_order": "antiferromagnetic"}, "notes_on_the_results": {"notes": ["It is an altermagnet, of d-wave type. No translation or inversion takes one spin's atoms to the other's, but a twofold screw rotation does. So the two spins' bands are split, with a sign that changes across two surfaces through Γ. Of the orders that were searched, the best that isn't an altermagnet lies 4.7 meV per Mn higher. That compares the best order of each sort on the structure and k-points of the search's rougher runs, and so leaves out what each gains by relaxing. An order that alternates from cell to cell is no altermagnet. For each of the 7 distinct ways to double the cell, the one that is most like this order was also run, with no atom moved from this order's own relaxed structure. The lowest of those, which alternates across the (010) planes, lies 4.9 meV per Mn higher. The energy that is given for the best other order counts the lowest of the doubled cells too.", "The remaining notes are on the crystal's structure and ground state.", "The crystal's relaxation began in space group P2_1/m with 20 atoms in the primitive cell, and ended within 0.03 Å of the higher symmetry of space group Pnma."]}, "run_times": {"this_property": ["r²SCAN+U single point with band energies (20 atoms, 150 k-points, bands at 125 k-points, spin-polarised): 62 s on 16 vCPUs (AMD EPYC).", "r²SCAN+U single point, 8 runs (spin-polarised): from 12 s (20 atoms, 64 k-points) to 34 s (40 atoms, 32 k-points) on 16 vCPUs, summing to 3.7 min.", "Together these used 76 vCPU-minutes."]}}